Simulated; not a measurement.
{"formula": "Pb5Zr2Ti3O15", "space_group": "Pmm2", "property": "orbital make-up of the electronic states", "method": {"name": "r²SCAN, with Löwdin's projections of the states", "program": "our DFT code", "known_error": "In our tests on 61 crystals, our DFT code and VASP agreed within 0.05 eV on a centre and 1 point on a share nine times in ten, but another choice of orbitals often changes a share by 10 to 60% of itself, and typically moves a centre by 0.1 eV, or by 0.3 for an early metal's d and 0.7 for a metal's p."}, "notes": ["Our DFT code projects the states on free atoms' orbitals, made orthogonal by Löwdin's method, and our own script averages over energy, so counts and shares are approximate.", "A shell's centre is the mean energy of the middle 80% of its filled states, over all its element's atoms, and its marks are the means around their 10% and 90% points. Its count includes its share of the bonds, so a formally empty shell has one too.", "What a shell has below the lowest energy that is counted, as in the 2s bands of N, O and F, is left out, so its count can be short.", "Energies are from the valence-band top, and states are counted down to −12 eV, or −17 for Pb 6s. A shell may have gaps between its marks, so its centre is a mean and needn't be a level. Weight in a distant band can pull a mark far out, and the centre too.", "The shares of the highest filled and the lowest empty state are means over any states that are degenerate with them. Those within 0.3 eV can differ, since a flatter band nearby can outweigh that state.", "The rest of the states lies in shells that aren't named, such as most elements' outer s, or in no orbital, as between the atoms. Most metals' empty p shells aren't projected on, so their neighbours' counts and shares take in part of that weight.", "These states are calculated without spin–orbit coupling, which would split Pb 6p.", "The remaining notes are on the crystal's structure and ground state.", "The gap in r²SCAN is typically 20 to 30% too narrow, by our tests."], "structure": {"cell": {"a": 3.986, "b": 19.749, "c": 4.356}, "sites": [["Pb", "1a", 0, 0, 0], ["Pb", "2g", 0, 0.2096, -0.0001], ["Pb", "2g", 0, 0.4034, -0.0016], ["Zr", "2h", 0.5, 0.1049, 0.4406], ["Ti", "1d", 0.5, 0.5, 0.447], ["Ti", "2h", 0.5, 0.3066, 0.4475], ["O", "1b", 0, 0.5, 0.3573], ["O", "1c", 0.5, 0, 0.3588], ["O", "1d", 0.5, 0.5, 0.8467], ["O", "2g", 0, 0.1051, 0.3404], ["O", "2g", 0, 0.3064, 0.3561], ["O", "2h", 0.5, 0.1039, 0.89], ["O", "2h", 0.5, 0.2108, 0.3495], ["O", "2h", 0.5, 0.3062, 0.8479], ["O", "2h", 0.5, 0.4034, 0.3455]], "relaxed_in": "r²SCAN", "starting_structure": "a calculated one from the Materials Project"}, "values": {"filled_shells": {"Pb 6s": {"electrons_per_atom": 1.8, "centre_eV": -5.67, "lower_mark_eV": -7.5, "upper_mark_eV": -0.9}, "Pb 6p": {"electrons_per_atom": 0.9, "centre_eV": -3.36, "lower_mark_eV": -4.7, "upper_mark_eV": -1.3}, "Zr 4d": {"electrons_per_atom": 1.8, "centre_eV": -3.55, "lower_mark_eV": -5.7, "upper_mark_eV": -1.7}, "Ti 3d": {"electrons_per_atom": 2.0, "centre_eV": -3.46, "lower_mark_eV": -5.1, "upper_mark_eV": -1.8}, "O 2p": {"electrons_per_atom": 4.9, "centre_eV": -2.64, "lower_mark_eV": -4.7, "upper_mark_eV": -1.1}}, "shares_within_0.3_eV_of_the_valence_band_top_percent": {"O 2p": 67, "Pb 6s": 24, "Pb 6p": 6, "Ti 3d": 1, "the rest": 1}, "shares_within_0.3_eV_of_the_conduction_band_bottom_percent": {"Ti 3d": 91, "O 2p": 4, "Pb 6p": 2, "Zr 4d": 2, "the rest": 1}, "shares_of_the_highest_filled_state_percent": {"O 2p": 70, "Pb 6s": 24, "Pb 6p": 4, "the rest": 1}, "shares_of_the_lowest_empty_state_percent": {"Ti 3d": 93, "Zr 4d": 4, "O 2p": 2, "Pb 6p": 1}}, "ground_state": {"method": "r²SCAN", "program": "our DFT code", "energy_above_hull_meV_per_atom": 27, "magnetic_order": "none"}, "run_times": {"this_property": ["Our DFT code, r²SCAN single point with density of states (25 atoms, 126 k-points, 546-point k-mesh for the density of states): 89 s on 16 vCPUs (AMD EPYC)."]}}